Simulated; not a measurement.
{"formula": "Ru2MnSi", "space_group": "Fm-3m", "property": "core-level shift in X-ray photoemission", "of": {"line": "Ru 3d", "reference": "ruthenium, in space group 194"}, "method": {"name": "r²SCAN without spin–orbit coupling, with a core electron lifted to the Fermi level on one atom in a supercell of 32 atoms, and the valence electrons relaxed (ΔSCF). Our own script subtracts the reference crystal's result", "program": "VASP 6.6.1", "known_error": "Our only tests on magnets were ten lines of Fe, Co, Ni, NiO, Co₃Sn₂S₂, CuBi₂O₄ and VN (to which r²SCAN gives moments), of which divalent Cu's lay 1.5 eV below the measured one, and the others from 0.7 below to 0.4 above, while in ionic oxides without moments most lines were about 1 eV too high."}, "notes": ["A positive shift is a higher binding energy than the reference's. The initial-state part is from the level's depth in the ground state, and the screening part is positive where the hole is screened less well than in the reference. Satellites, vibrations and surfaces are left out.", "The level's depth is from the crystal's own cell, and the screening part from two runs of the supercell with the same settings, with the hole and without. There the hole's atom is a species of its own, and the others may have softer PAW files.", "The reference was calculated at its measured structure.", "The remaining notes are on the crystal's structure and ground state.", "r²SCAN can give a metal moments that are too large, or that the real one lacks, and can choose the wrong order."], "caution": "The crystal's structure or ground state is in some doubt; see the notes after the results.", "values": {"binding_energy_from_the_fermi_level_eV": 279.67, "binding_energy_shift_eV": -0.33, "initial_state_part_eV": -0.5, "screening_part_eV": 0.16, "counted_from": "the Fermi level", "reference_counted_from": "the Fermi level"}, "structure": {"cell": {"a": 5.883}, "sites": [["Ru", "8c", 0.25, 0.25, 0.25], ["Mn", "4a", 0, 0, 0], ["Si", "4b", 0.5, 0.5, 0.5]], "relaxed_in": "r²SCAN", "starting_structure": "a calculated one from the Materials Cloud three-dimensional crystals database, as copied in the data set Massive Atomic Diversity"}, "ground_state": {"method": "r²SCAN", "program": "our DFT code", "energy_above_hull_meV_per_atom": 0, "magnetic_order": "antiferromagnetic"}, "notes_on_the_results": {"notes": ["The spins were started in the crystal's antiferromagnetic order. The reference, ruthenium, is calculated with no moments allowed, so any shift includes what the moments themselves do.", "The remaining notes are on the crystal's structure and ground state.", "In its magnetic order, a distortion shifts atoms by up to 0.01 Å, which is averaged out in the structure that is given."]}, "run_times": {"this_property": ["VASP, r²SCAN ground state with its core levels, 2 runs: 35 s (2 atoms, 9,216 k-points) and 4.2 min (8 atoms, 864 k-points, spin-polarised) on 16 vCPUs (AMD EPYC).", "VASP, r²SCAN ΔSCF core-level binding energy from a ground state and a core-hole run, 2 runs (4×4×4 k-mesh): 7.2 min (36 atoms) and 17 min (32 atoms, spin-polarised) on 16 vCPUs.", "Together these used 7.8 vCPU-hours.", "Its runs, timed or not, include those on its reference."]}}